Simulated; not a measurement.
{"formula": "VPt9Zn2", "space_group": "P4/mmm", "property": "electric field gradients and quadrupole couplings", "method": {"name": "r²SCAN", "program": "dft", "known_error": "These runs use the DFT code's usual PAW data, as the ground state did."}, "notes": ["The gradients are for atoms at rest. Vzz is the tensor's principal value of largest size. A coupling is the size of eQVzz/h, for the isotope's tabulated quadrupole moment Q (Stone, IAEA, INDC(NDS)-0833, 2021). A site's number counts its element's sites in the structure's order.", "Spin–orbit coupling is left out, which can move the gradients at and beside Pt. In our tests it moved some heavy elements' by next to nothing, and Bi's in Bi₂Se₃ by over half.", "The gradients are those of the magnetic state, whose order, uneven filling of the orbitals or slight distortion can give a site a gradient or an asymmetry that the structure's symmetry forbids. Where it makes a site's atoms differ, the largest is given. An NQR line leaves out the hyperfine field of that order, which would split it.", "The remaining notes are on the crystal's structure and ground state.", "r²SCAN can give a metal moments that are too large, or that the real one lacks, and can choose the wrong order."], "caution": "Some of these results are doubtful; see the notes after them.", "values": {"sites": {"V": {"Vzz_1e21_V_per_m2": -0.89, "asymmetry": 0.0, "isotope": "51V", "quadrupole_coupling_size_MHz": 1.12, "highest_NQR_line_MHz": 0.241}, "Pt1": {"Vzz_1e21_V_per_m2": -11.1, "asymmetry": 0.0, "Vzz_axis": "along c"}, "Pt2": {"Vzz_1e21_V_per_m2": -7.94, "asymmetry": 0.01, "Vzz_axis": "at right angles to c"}, "Pt3": {"Vzz_1e21_V_per_m2": -6.32, "asymmetry": 0.0, "Vzz_axis": "along c"}, "Pt4": {"Vzz_1e21_V_per_m2": -7.67, "asymmetry": 0.17, "Vzz_axis": "at right angles to c"}, "Zn": {"Vzz_1e21_V_per_m2": 0.43, "asymmetry": 0.0, "isotope": "67Zn", "quadrupole_coupling_size_MHz": 1.28, "highest_NQR_line_MHz": 0.384}}}, "structure": {"cell": {"a": 3.892, "c": 11.658}, "sites": [["V", "1a", 0, 0, 0], ["Pt", "1c", 0.5, 0.5, 0], ["Pt", "2e", 0, 0.5, 0.5], ["Pt", "2h", 0.5, 0.5, 0.3322], ["Pt", "4i", 0, 0.5, 0.1633], ["Zn", "2g", 0, 0, 0.3364]], "relaxed_in": "r²SCAN", "starting_structure": "a calculated one from the Alexandria database"}, "ground_state": {"method": "r²SCAN", "program": "dft", "energy_above_hull_meV_per_atom": 0, "magnetic_order": "antiferromagnetic", "kind_of_order_is_decided_in_this_method": false}, "notes_on_the_results": {"notes": ["By Löwdin's projections in the DFT code, Pt1's d orbitals hold 8.93 electrons, and dxy + dx²−y² − (dxz + dyz)/2 − dz² is −0.01, with z along the axis of Vzz; Pt2's d orbitals hold 9.06 electrons, and dxy + dx²−y² − (dxz + dyz)/2 − dz² is +0.13, with z along the axis of Vzz; Pt4's d orbitals hold 8.98 electrons, and dxy + dx²−y² − (dxz + dyz)/2 − dz² is +0.06, with z along the axis of Vzz. These counts move charge from anions to cations, so they compare only between sites with like neighbours, and to about 0.03 electron. A positive imbalance makes Vzz more positive, but uneven p orbitals, which aren't counted, often outweigh it.", "The gradient at Pt1, Pt2, Pt3 and Pt4 is what is left of large parts that cancel.", "At V and Zn, a coarser mesh of k-points may change the gradient by up to a quarter, or by 0.04 × 10²¹ V/m² where it is small.", "We haven't compared a gradient at Pt1, Pt2, Pt3 and Pt4 with measurement, so the known error doesn't cover it.", "The remaining notes are on the crystal's structure and ground state.", "The magnetic order is undecided, since the lowest states are too close to rank with confidence."]}, "run_times": {"this_property": ["r²SCAN single point with electric field gradients (24 atoms, 512 k-points, spin-polarised): 4.6 min on 16 vCPUs (Intel Xeon).", "r²SCAN single point with electric field gradients on a coarser k-mesh as a check (24 atoms, 294 k-points, spin-polarised): 69 s on 16 vCPUs (Intel Xeon).", "r²SCAN single point (24 atoms, 392 k-points, spin-polarised): 2.0 min on 16 vCPUs (AMD EPYC).", "Together these used 2.1 vCPU-hours."]}}